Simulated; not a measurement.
{"formula": "MnSe", "space_group": "P4/nmm", "property": "magnetocrystalline anisotropy and orbital moments", "method": {"name": "r²SCAN with spin–orbit coupling, in the projected form, by second variation", "program": "dft", "known_error": "On insulators with first-row d³ or high-spin d⁵ ions in our tests, it missed the measured anisotropy by up to 0.35 meV per magnetic atom. On eight of those in the DFT code, second variation missed by up to 0.13 meV, which was half of that crystal's measured value, and gave the wrong sign for one with a tiny anisotropy. r²SCAN has no unique form for spins that can tilt. On 60 random magnets with small cells, in the DFT code but with older PAW data and coarser k-meshes, the spin–orbit part in its multicollinear form, which we trust less, differed from the projected form's by a median of 21%, and had the other sign for 6. In the projected form, second variation came within 10% of self-consistent runs for 56 of the 58 of those that had both."}, "notes": ["In the calculated order, spins are opposed in all of the Mn–Mn pairs at 2.98 Å and in none at 4.22 Å. The real crystal's pattern can be another.", "The anisotropy is for 0 K, and includes the dipolar energy. We haven't tested the orbital moments against measurements.", "The remaining notes are on the crystal's structure and ground state.", "Without a U, the gap in r²SCAN+rVV10 of a compound with moments on an open d shell can be several times too narrow.", "r²SCAN+rVV10 can choose the wrong magnetic order, or give one to a crystal that really has none."], "caution": "Some of these results are doubtful; see the notes after them.", "values": {"anisotropy_constant_MJ_per_m3": 1.07, "anisotropy_energy_meV_per_magnetic_atom": 0.31, "easy_axis": "c", "direction_is_clear_of_the_known_error": false, "orbital_moments_μB": {"spins along c": {"Mn": 0.021}, "spins along a": {"Mn": 0.014}}}, "structure": {"origin_choice": 2, "cell": {"a": 4.218, "c": 5.204}, "sites": [["Mn", "2a", 0.75, 0.25, 0], ["Se", "2c", 0.25, 0.25, 0.2668]], "relaxed_in": "r²SCAN+rVV10", "starting_structure": "a calculated one from the Materials Project"}, "ground_state": {"method": "r²SCAN+rVV10", "program": "dft", "energy_above_hull_meV_per_atom": 53, "magnetic_order": "antiferromagnetic"}, "notes_on_the_results": {"notes": ["Spin–orbit coupling is added to the collinear state by second variation. In r²SCAN the spin moments within atomic spheres are Mn ±4.10 μB. Without spin–orbit coupling, and on a rough k-mesh, the gap is about 1.6 eV.", "The easy axis comes out as c. Spins at right angles to it, along a, cost 0.308 meV per magnetic atom more, so K = 1.07 MJ/m³, to within about 0.06 from the k-points and their smearing. In our tests on insulators semilocal functionals have missed by as much as this K, so which direction is easiest is in some doubt.", "In meV per magnetic atom, the energy along a less that along c is made of +0.231 from spin–orbit coupling in second variation and +0.077 from the dipolar fields between the atoms (without a sample's shape). Half the change in each element's spin–orbit energy is Mn +0.124, Se +0.105. That splits what two elements cause together equally between them, and would add up to the first part if second order were exact.", "Orbital moments are means over a site's atoms, projected on orthogonalised (Löwdin) atomic orbitals, in second variation, and positive where parallel to the atom's spin.", "The dipolar part is summed over the spin density of the run without spin–orbit coupling. It leaves out each atom's field on itself, taking an atom to be all the points that lie nearest to it. With touching spheres as the atoms, it would be +0.081 meV per magnetic atom, in place of +0.077.", "In its projected form, r²SCAN sees the spin density only along the direction that is being tested, so a tilt of the spins away from that direction has no exchange field.", "The finest k-mesh has 864 points, with a smearing of 0.05 eV. The directions are compared by their free energies at that smearing. The PAW data and the cutoff, of 528 eV, are the defaults of the DFT code.", "The remaining notes are on the crystal's structure and ground state.", "The crystal's relaxation moved far from the starting structure.", "The crystal lies 53 meV per atom above another structure of this formula, one from the Materials Project in space group P6_3/mmc."]}, "run_times": {"this_property": ["r²SCAN single point (4 atoms, 108 k-points, spin-polarised): 6 s on 4 vCPUs (Intel Xeon).", "NumPy and SciPy, dipolar sum over the spin density: 2 s on 4 vCPUs (Intel Xeon).", "r²SCAN single point with force-theorem magnetic anisotropy, continued from the converged state (4 atoms, 108 k-points, 864-point k-mesh for the non-self-consistent bands, spin-polarised): 37 s on 4 vCPUs (Intel Xeon).", "Together these used 3.0 vCPU-minutes."]}}